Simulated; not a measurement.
{"formula": "CaMn(CO3)2", "space_group": "R-3", "property": "electric field gradients and quadrupole couplings", "method": {"name": "r²SCAN+U (U = 1.7 eV on Mn)", "program": "dft", "known_error": "In our tests on 74 crystals, none a known magnet or with a U, 83 quadrupole couplings lay typically 10% from the measured ones, but small ones can be far off, and in four salts with nearly degenerate d orbitals Fe's Mössbauer splittings were mostly 1.6 to 3 times too large."}, "notes": ["The gradients are for atoms at rest. Vzz is the tensor's principal value of largest size. A coupling is the size of eQVzz/h, for the isotope's tabulated quadrupole moment Q (Stone, IAEA, INDC(NDS)-0833, 2021).", "The gradients are those of the magnetic state, whose order, uneven filling of the orbitals or slight distortion can give a site a gradient or an asymmetry that the structure's symmetry forbids. Where it makes a site's atoms differ, the largest is given. An NQR line leaves out the hyperfine field of that order, which would split it.", "The remaining notes are on the crystal's structure and ground state.", "In our tests on oxides of divalent Mn or Ni, the gap in r²SCAN with a U was mostly too narrow, by up to 1.8 eV.", "r²SCAN+U can choose the wrong magnetic order, or give one to a crystal that really has none."], "caution": "Some of these results are doubtful; see the notes after them.", "structure": {"cell": {"a": 4.89, "c": 16.292}, "sites": [["Ca", "3a", 0, 0, 0], ["Mn", "3b", 0, 0, 0.5], ["C", "6c", 0, 0, 0.2454], ["O", "18f", 0.0194, 0.2722, 0.2462]], "relaxed_in": "r²SCAN+U (U = 1.7 eV on Mn)", "starting_structure": "a calculated one from the Open Quantum Materials Database"}, "values": {"sites": {"Ca": {"Vzz_1e21_V_per_m2": -1.62, "asymmetry": 0.0, "isotope": "43Ca", "quadrupole_coupling_size_MHz": 1.59, "highest_NQR_line_MHz": 0.342}, "Mn": {"Vzz_1e21_V_per_m2": -0.91, "asymmetry": 0.01, "Vzz_axis": "along c", "isotope": "55Mn", "quadrupole_coupling_size_MHz": 7.29, "highest_NQR_line_MHz": 2.19}, "C": {"Vzz_1e21_V_per_m2": 3.0, "asymmetry": 0.0}, "O": {"Vzz_1e21_V_per_m2": 12.3, "asymmetry": 0.94, "isotope": "17O", "quadrupole_coupling_size_MHz": 7.6, "highest_NQR_line_MHz": 2.03}}}, "ground_state": {"method": "r²SCAN+U", "program": "dft", "energy_above_hull_meV_per_atom": 0, "magnetic_order": "antiferromagnetic"}, "notes_on_the_results": {"notes": ["By Löwdin's projections, Mn's d orbitals hold 5.19 electrons, and dxy + dx²−y² − (dxz + dyz)/2 − dz² is −0.01, with z along the axis of Vzz. These counts move charge from anions to cations, so they compare only between sites with like neighbours, and to about 0.03 electron. A positive imbalance makes Vzz more positive, but uneven p orbitals, which aren't counted, often outweigh it.", "Where the asymmetry is near 1, Vzz's sign and axis say little."]}, "run_times": {"this_property": ["r²SCAN+U single point with electric field gradients (20 atoms, 256 k-points, spin-polarised): 15 s on 16 vCPUs (AMD EPYC).", "r²SCAN+U single point (20 atoms, 256 k-points, spin-polarised): 45 s on 16 vCPUs (AMD EPYC).", "Together these used 16 vCPU-minutes."]}}